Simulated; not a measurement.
{"material": "amorphous Al₇₃Ba₂₂B₅ oxynitride with 47% N", "nominal_atomic_percent": {"Al": 34.34, "B": 2.35, "Ba": 10.35, "N": 24.89, "O": 28.06}, "how_its_cells_were_made": "The learned potential PET-MAD-S 1.6 cooled 6 melts of about 101 atoms (starting temperature 3700 to 4400 K) at 100 to 120 K/ps, with its pressure corrected to DFT's, to 45% of their starting temperature, and then to 300 K in a few ps. VASP, in r²SCAN+rVV10 without spin, then relaxed each glass's atoms and volume at 0 K. Springs kept the hot anions from pairing. So fast a quench leaves more disorder than a real glass has, and the composition may really crystallise or unmix.", "caution": "Some of these results are doubtful; see the notes after them.", "cell": "Number 6 of 6. One cell's values scatter about the glass's.", "atoms_in_the_cell": {"Al": 36, "B": 2, "Ba": 11, "N": 26, "O": 29}, "structure": {"method": "A learned potential's quench, last relaxed in r²SCAN+rVV10 by our DFT code.", "cubic_cell_side_angstrom": 11.223, "positions_angstrom": {"Al": [[2.55, 2.21, 1.26], [1.96, 10.59, 9.63], [8.4, 11.15, 7.81], [10.66, 1.78, 7.53], [4.0, 3.37, 7.48], [7.99, 6.78, 0.98], [9.06, 7.1, 4.08], [1.51, 2.34, 9.46], [3.56, 2.16, 4.21], [5.8, 5.52, 8.6], [0.44, 7.0, 4.75], [6.04, 1.04, 0.91], [6.19, 2.1, 8.99], [9.7, 4.25, 4.53], [10.86, 9.57, 9.29], [8.38, 1.94, 6.31], [10.99, 2.26, 5.12], [0.22, 4.16, 0.46], [8.53, 3.8, 1.69], [6.97, 2.65, 3.41], [3.5, 11.08, 2.46], [11.02, 2.19, 2.52], [1.49, 4.41, 3.36], [6.3, 4.08, 0.33], [4.4, 4.28, 2.85], [1.57, 6.87, 1.61], [0.66, 10.71, 1.17], [3.87, 8.2, 8.96], [10.51, 7.08, 10.62], [6.15, 9.32, 2.25], [1.85, 8.35, 7.59], [3.32, 9.03, 0.74], [4.13, 0.43, 10.48], [10.68, 8.33, 2.38], [3.37, 5.0, 5.43], [4.95, 6.61, 1.46]], "B": [[2.02, 2.77, 6.74], [6.82, 8.29, 4.58]], "Ba": [[6.82, 9.32, 10.24], [9.39, 0.99, 10.84], [5.13, 11.07, 6.37], [8.68, 10.73, 3.96], [8.6, 7.9, 7.44], [6.61, 4.9, 5.51], [0.4, 5.23, 7.72], [0.93, 10.61, 5.3], [3.21, 5.19, 10.34], [8.74, 4.18, 9.32], [3.61, 8.16, 4.3]], "N": [[9.69, 3.25, 6.13], [10.16, 3.08, 1.17], [4.89, 4.84, 1.2], [8.21, 4.06, 3.51], [3.25, 7.25, 1.12], [6.41, 7.7, 1.39], [3.61, 9.63, 10.22], [2.81, 3.24, 2.82], [2.69, 0.99, 9.59], [7.57, 7.3, 5.03], [9.66, 0.48, 6.54], [7.81, 1.71, 8.12], [7.87, 5.03, 0.54], [10.92, 2.41, 9.18], [0.42, 10.45, 10.64], [5.93, 0.78, 10.28], [3.34, 0.35, 4.19], [2.26, 3.42, 8.08], [0.02, 3.52, 3.81], [3.12, 3.17, 5.78], [5.9, 3.93, 9.67], [0.97, 1.88, 6.43], [4.38, 5.67, 4.09], [4.04, 1.04, 1.11], [6.16, 9.33, 4.11], [7.01, 2.51, 1.49]], "O": [[1.09, 9.86, 8.15], [1.05, 1.21, 1.65], [10.64, 1.05, 3.84], [1.07, 7.81, 6.16], [8.83, 7.53, 10.83], [7.34, 5.78, 7.83], [3.56, 8.88, 7.28], [7.37, 1.64, 4.86], [10.54, 10.05, 2.09], [2.16, 10.0, 1.74], [9.19, 7.23, 2.33], [6.89, 10.76, 1.55], [10.17, 5.96, 4.91], [9.24, 10.2, 9.06], [1.1, 5.18, 1.75], [5.24, 2.94, 3.79], [1.7, 5.55, 4.87], [11.06, 5.39, 10.45], [10.8, 7.81, 9.03], [7.17, 9.95, 7.42], [5.1, 2.08, 7.6], [1.72, 3.21, 11.16], [5.17, 7.06, 9.28], [4.46, 9.62, 2.01], [2.36, 7.2, 8.82], [1.05, 7.57, 3.17], [0.21, 7.67, 0.81], [4.51, 5.08, 7.22], [10.28, 8.4, 4.31]]}}, "density": {"method": "The volume that VASP's r²SCAN+rVV10 gave after the learned potential's quench.", "known_error": "It was 4% from the measured density (root mean square) in 45 oxide glasses and dense films.", "g_per_cm3": 3.91}, "thermal_conductivity": {"method": "Calculated by the harmonic theory of Allen and Feldman, in r²SCAN+rVV10 without spin, by our plane-wave PAW DFT code. That relaxed the cell's atoms again at its volume, to 0.003 eV/Å, and found its force constants by perturbation theory, at 500 eV and Γ. They were interpolated to 4×4×4 wavevectors, with the long-ranged forces of the Born charges. A mode's diffusivity sums its couplings to the others by the heat flux, and we gave that sum's delta function a Gaussian's standard deviation of 1.3 meV, which is four spacings of the lower half of the modes. The modes have Bose–Einstein statistics, and the structure is frozen at every temperature. Anharmonicity, the long free paths of sound waves, any electrons' heat and a film's interfaces are left out.", "known_error": "It usually reads low, and it failed its check on films. For about 55 bulk oxide glasses at room temperature, it gave a median 0.8 of the measured value, and 0.65 to 1.1 for eight in ten. About a quarter of those were measured as diffusivities, which we multiplied by our own heat capacities. For 19 oxide and nitride films the median was 0.8 too, but that range was 0.5 to 1.6, and it predicted the changes between one laboratory's films no better than assuming none. In–Zn and In–Ga–Zn oxides read 0.45 to 0.75, and no oxide of Hf or Zr could be checked. Other temperatures are nearly unchecked, and the cold values can be much lower still, as Si₃N₄'s was at 100 K.", "at_300_k_w_per_m_k": 0.812, "along_x_y_and_z_at_300_k_w_per_m_k": [0.872, 0.807, 0.758], "by_temperature_w_per_m_k": {"100 K": 0.34, "150 K": 0.516, "200 K": 0.647, "250 K": 0.743, "300 K": 0.812, "400 K": 0.901, "500 K": 0.951, "600 K": 0.982}}, "dielectric_response": {"method": "Perturbation theory in r²SCAN+rVV10 by our DFT code, on a shifted 2×2×2 mesh, with the ions' part from the harmonic modes at Γ. One soft mode can dominate that part in a cell.", "known_error": "These weren't themselves checked against measurements. In 356 oxide cells both constants were a median 2% above those of a method in VASP, whose static constant erred by about 25% against measured oxides. That one was 1.6 to 1.8 times too high for five of nine films with much La or Zr, and only 0.4 to 0.6 of the four highest measured constants, those of Nb₂O₅, SrTa₂O₆, LaLuO₃ and a bismuth borate.", "electronic_dielectric_constant": 3.7, "static_dielectric_constant": 11.6, "mean_born_charges_e": {"Al": 2.5, "B": 1.52, "Ba": 2.68, "N": -2.39, "O": -2.09}}, "notes_on_the_results": {"caution": ["In this cell, as last relaxed in r²SCAN+rVV10 by our DFT code, boron has only two neighbours within 2 Å at 1 of 2 sites. The learned potential's fast quench often leaves such atoms, which a real glass needn't have. In r²SCAN+rVV10, cells with them typically have a harmonic mode at 1,800 to 2,100 cm⁻¹, which cells without them lack."]}, "run_times": ["r²SCAN+rVV10 relaxation, perturbation theory with a field and Allen–Feldman sums in our DFT code (104 atoms): 400 s on 16 vCPUs (AMD EPYC)."]}